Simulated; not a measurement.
{"formula": "Ti3Nb2Pd", "space_group": "P4/mmm", "property": "relaxed structure and formation energy", "method": {"name": "r²SCAN", "program": "dft", "known_error": "On alloys and other crystals with few anions or none in our tests, it missed measured formation enthalpies by 0.05 eV per atom and volumes by 1.5% on average. Its competing phases and elements may have used any of our builds. Put on one zero, their energies agreed within 0.13 meV per atom in nine of ten, but about one magnetic run in fifty ended in another state."}, "notes": ["A learned potential took the relaxation's first steps, and DFT finished it. No distortion of lower symmetry was looked for, except any that an order of spins or orbitals brings, so the crystal may be unstable against one.", "The hull is built from a list of measured and predicted phases of these elements, in the same method. Most of those were relaxed by a learned potential and then loosely by DFT, which in a few left the potential's cell as it was.", "In our tests the cohesive energies of 22 transition metals missed by 0.4 eV per atom on average, and a compound carries its elements' errors in proportion.", "The states at the Fermi level are averaged over about 0.1 eV.", "A label such as Ti1 counts that element's sites, in the structure's order.", "The formation energy is relative to ω-Ti (lower in r²SCAN than its usual form), bcc Nb and fcc Pd (ferromagnetic in r²SCAN, unlike the real metal; the moments lower that metal by about 10 meV per Pd atom).", "Our list of phases has no other structure of this formula, so none was compared."], "caution": "Some of these results are doubtful; see the notes after them.", "values": {"formation_energy_eV_per_atom": -0.178, "energy_above_hull_meV_per_atom": 50, "cohesive_energy_eV_per_atom": 5.35, "band_gap_eV": 0.0, "states_at_fermi_level_per_eV_per_atom": 1.03, "unenhanced_sommerfeld_coefficient_mJ_per_K2_per_mol_of_atoms": 2.44, "density_g_per_cm3": 7.17, "volume_Å3_per_atom": 16.83, "magnetic_order": "antiferromagnetic", "kind_of_order_is_decided_in_this_method": true, "net_moment_μB_per_formula_unit": 0.0, "dimensions_of_bonding": 3, "is_polar": false, "nearest_neighbours_Å": {"Ti–Pd": 2.77, "Ti–Nb": 2.8}, "neighbours": {"Ti1": "8 Nb at 2.82 Å and 6 Ti (4 at 3.21 and 2 at 3.31 Å)", "Ti2": "4 Pd at 2.77 Å, 4 Nb at 2.80 Å and 6 Ti (1 at 3.17, 4 at 3.21 and 1 at 3.31 Å)", "Nb": "8 Ti (4 at 2.80 and 4 at 2.82 Å), 5 Nb (4 at 3.21 and 1 at 3.34 Å) and 1 Pd at 3.23 Å", "Pd": "8 Ti at 2.77 Å, 4 Pd at 3.21 Å and 2 Nb at 3.23 Å"}, "lowest_mixture_of_other_formulas": [{"formula": "Ti3Pd", "space_group": "Pm-3n", "share_of_atoms": 0.667, "formation_energy_eV_per_atom": -0.342, "structure_is_from": "the Materials Project"}, {"formula": "Nb", "share_of_atoms": 0.333}], "energy_above_that_mixture_meV_per_atom": 50}, "structure": {"cell": {"a": 3.211, "c": 9.795}, "sites": [["Ti", "1a", 0, 0, 0], ["Ti", "2g", 0, 0, 0.3384], ["Nb", "2h", 0.5, 0.5, 0.1707], ["Pd", "1d", 0.5, 0.5, 0.5]], "relaxed_in": "r²SCAN", "before_relaxation": {"source": "a calculated one from the Alexandria database", "space_group": "P4/mmm", "cell": {"a": 3.224, "c": 9.751}, "sites": [["Ti", "1a", 0, 0, 0], ["Ti", "2g", 0, 0, 0.3364], ["Nb", "2h", 0.5, 0.5, 0.1691], ["Pd", "1d", 0.5, 0.5, 0.5]]}}, "notes_on_the_results": {"notes": ["DFT often gives a metal weak moments that the real one lacks, so this one's may not be real."]}, "run_times": {"relaxation_and_ground_state": ["The learned potential PET-MAD, first guess at the structure, which DFT may not use (6 atoms): 9 s on 4 vCPUs (AMD EPYC).", "r²SCAN single point, 18 runs: from 9 s (6 atoms, 100 k-points, spin-polarised) to 41 s (12 atoms, 200 k-points, spin-polarised, light settings) on 4 vCPUs (AMD EPYC), summing to 4.0 min.", "r²SCAN single point, 2 runs (12 atoms, 512 k-points, spin-polarised): 24 to 30 s each on 16 vCPUs (AMD EPYC).", "r²SCAN relaxation (6 atoms, 392 k-points, 5 steps): 14 s on 4 vCPUs (AMD EPYC).", "r²SCAN relaxation, 6 runs: from 7 s (6 atoms, 864 k-points, 4 steps) to 29 s (12 atoms, 243 k-points, spin-polarised, 4 steps) on 16 vCPUs (AMD EPYC), summing to 88 s.", "r²SCAN single point with band energies (12 atoms, 512 k-points, bands at 127 k-points, spin-polarised): 29 s on 16 vCPUs (AMD EPYC).", "Together these used 63 vCPU-minutes."]}}